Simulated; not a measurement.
{"property": "capture of carriers at a defect's level", "host": "germanium", "formula": "Ge", "space_group": "Fd-3m", "defect": "N on a site of Ge next to Si on a site of Ge", "symbol": "N_Ge–Si_Ge", "level": "(0/-1)", "series": ["Capture at the levels of N_Ge–Si_Ge in germanium", "Capture at the (0/-1) level of N_Ge in germanium, alone and with a neighbouring defect", "Capture at the (0/-1) level of Si_Ge in germanium, alone and with a neighbouring defect"], "method": "Every value is calculated by DFT, and not measured, in our plane-wave PAW DFT code. Each is under its method's name: the screened hybrid HSE06; DD-r²SCAN, which is r²SCAN with a share of 1/ε∞ = 0.065 of unscreened exact exchange; the middle-range hybrid HISS; or plain r²SCAN, whose gap is too narrow. The cell has 216 sites, on the measured lattice (at 298 K, doi:10.1107/S0021889875010965), with a shifted 2×2×2 k-mesh and smooth cutoffs centred on 480 eV (HSE06 and HISS) and 510 eV (DD-r²SCAN and r²SCAN). The defect's runs and the band edges take large frozen cores for Ge. Each charge's start came from a search of many sites, shapes and spins in r²SCAN and HSE06, on an earlier build. HSE06 relaxed those starts. To find two states that a downhill path joins, one charge's structure is then given the other charge and relaxed. Each method relaxed both states at those spins, and followed each along the line through the minima, with closed shells kept unpolarised. Lower electronic states were searched for at both minima's structures, and not at the other points. The points take a looser SCF tolerance than the default, which moved a test's energy by under 0.2 meV. Where the carrier leaves its orbital on the defect, the difference of the two curves is extended as a straight line. Levels have Kumagai and Oba's correction (Phys. Rev. B 89, 195205), and count from that method's own band edges. Cross-sections follow Alkauskas, Yan and Van de Walle (Phys. Rev. B 90, 075202), on each method's anharmonic curves. All take HSE06's electron–phonon coupling with the bands within 26 meV of the edge, uncorrected for the cell's charge, and a point charge's Sommerfeld factor at HSE06's harmonic mean mass. That analysis is by our own code. There is no spin–orbit coupling, dispersion term, vibrational entropy or narrowing of the gap by vibrations.", "lab_check": {"result": "This kind missed most of the marks that were set before it was compared with measurements. Only its levels passed. The figures are HSE06's, mostly for Si, Ge and GaN, and no gate oxide or silicon nitride was checked.", "levels": "Passed in HSE06 and DD-r²SCAN, and missed in the other two. 55 of 57 were found, and missed by 0.13 eV on average (10% of the gap), and by up to 0.67. DD-r²SCAN's missed by 0.13, HISS's by 0.18 and r²SCAN's by 0.28. Differences within a host missed by 0.14 eV, which is 90% of their mean size, though those over 0.2 eV had the right sign in 93% of pairs. The only three in oxides (Ga₂O₃ and ZnO) were all about 0.4 eV too shallow (34 to 71% of their depth). HSE06's gaps of GaN and AlN are 8% too narrow, and the other hybrids' 5 to 16% too wide. Oxides' gaps may be further off.", "relaxation_energies": "Missed. 20 were too large by 0.17 eV on average (53% of the measured mean), as an offset and not a factor, and the other hybrids' were larger still. In GaN about 0.07 eV of that comes from how the measured ones are defined. Changes within a host were good to 28%, and those over 0.1 eV had the right sign in 96% of pairs. Ten phonon energies were 37% too low, largely as they leave out the ions beyond the cell.", "light": "Missed. All 16 energies were too low, by 0.45 eV on average (17%; DD-r²SCAN's missed by 12% and HISS's by 11%) and by up to 1.3 in ZnO, though changes over 0.2 eV within a host all had the right sign. Ten widths in GaN were within 11% on average, but their order was unreliable.", "cross_sections": "Missed badly. 30 of 44 got a value. The 16 that release under three times their relaxation energy were off by a median factor of 10, and by up to 10⁵. The other 14 were off by a median factor of about 6,000, and by up to 10¹⁰ or more, nearly all too low, as were all 7 at attractive centres.", "barriers": "Missed. The cross-sections' own had a value for only 11, which missed by 0.02 eV on average, or as much as their size. Of the 16 classical barriers on the curves, 8 were under 0.1 eV, and the rest were 0.12 to 2.3 eV. So a high barrier or a small cross-section here doesn't show that the real capture is slow."}, "known_error": "A random sample, of 69 levels of 25 defects, was repeated in HSE06 in a cell about twice as large, at one k-point. In gaps over 2 eV the levels moved by 0.3% of the gap on average, the relaxation energies by 1.5% of their mean and the barriers by 5% of theirs. In narrower gaps those were 1.3%, 7% and 27%, the last mostly in a few cases. Cross-sections typically moved under twofold, but at worst by over 10⁵ (in Ge). By the later, fuller set of those repeats, about one in nine distances between the minima, and one in seven Huang–Rhys factors, moved by 10% or more. Searching 26 crossings in all coordinates changed their barriers by about 20% of their mean, and lowered 5 by over 0.1 eV. In a small cell, VASP's HSE06 repeated 172 sums of the two relaxation energies to 0.3% of their mean in the wider gaps, and to 0.5% in the narrower. In one more it ended in another electronic state, and was 55% higher. A barrier that rests on an extended curve is rough. Searching 61 defects again, with three times the random moves, found a lower state at 7 of their 183 stable charges (4%).", "definitions": "Q is the mass-weighted distance along the straight line from the higher charge's minimum (x = 0) to the lower's (x = 1). A charge's relaxation energy is its energy at the other's structure above its own minimum. Its phonon energy is from the cell's curvature along Q about that minimum, and its Huang–Rhys factor counts the phonons in its relaxation. A barrier on the curves is the least classical energy at which the two states meet, with the carrier at its band's edge. Tunnelling or a crossing off the line can make a real activation energy far lower, and a repulsive centre's field adds to it. Marcus's is (released − λ)²/4λ, for the mean relaxation energy λ, where the two are within twofold. A capture is inverted if it releases more than the final charge's relaxation energy. Light's energies are vertical ones, between the level and that band's edge. They're given where they lie in the gap and both charges keep the carrier on the defect, and don't show that it glows. A width is at half height, for a Gaussian. It takes one vibration along the line for all those in the cell, and so is narrower than they would give wherever soft and stiff ones both take part. A cross-section is for direct capture by many phonons alone, into one final structure, and is the coefficient over √(3kT/m), with the density-of-states mass. It leaves out capture through excited or hydrogen-like states, other vibrations, Auger capture and light, so a real one can be far larger. The carrier is taken to be in its band, though many oxides trap holes by themselves. A host's atom between the sites, with an empty site beside it, has sometimes just swung aside by about 1 Å, with its bonds whole. A small v is a vacancy.", "notes_with_values_in_HSE06_unless_they_name_another_method": ["Some of these results are doubtful; see the notes after them."], "band_gap_eV": {"HSE06": 0.79, "DD-r²SCAN": 0.7, "HISS": 1.06, "r²SCAN": 0.45}, "level_above_valence_band_eV": {"HSE06": 0.3, "DD-r²SCAN": 0.28, "HISS": 0.53, "r²SCAN": 0.13}, "distance_between_the_minima_u½Å": {"HSE06": 3.72, "DD-r²SCAN": 3.54, "HISS": 3.66, "r²SCAN": 3.43}, "longest_move_of_an_atom_Å": {"HSE06": 0.31, "DD-r²SCAN": 0.29, "HISS": 0.33, "r²SCAN": 0.29}, "states": [{"charge": 0, "net_spin_μB": 1, "structure_in_HSE06": "One N lies 0.59 Å from a 4-fold site of Ge, with 1 Si at 1.79 Å and 2 Ge at 1.98 Å. One Si lies 0.45 Å from a 4-fold site of Ge, with 1 N at 1.79 Å and 3 Ge at 2.42 to 2.49 Å. Those two atoms are 1.79 Å apart.", "relaxation_is_a_rough_one_from_an_extended_curve_in": "r²SCAN", "relaxation_energy_eV": {"HSE06": 0.32, "DD-r²SCAN": 0.29, "HISS": 0.37, "r²SCAN": 0.23}, "phonon_energy_meV": {"HSE06": 15, "DD-r²SCAN": 15, "HISS": 15, "r²SCAN": 14}, "Huang_Rhys_factor": {"HSE06": 22.0, "DD-r²SCAN": 19.0, "HISS": 24.0, "r²SCAN": 16.0}}, {"charge": -1, "net_spin_μB": 0, "structure_in_HSE06": "One N lies 0.88 Å from a 4-fold site of Ge, with 1 Si at 1.77 Å and 2 Ge at 1.96 Å. One Si lies 0.46 Å from a 4-fold site of Ge, with 1 N at 1.77 Å and 3 Ge at 2.40 to 2.50 Å. Those two atoms are 1.77 Å apart.", "relaxation_energy_eV": {"HSE06": 0.3, "DD-r²SCAN": 0.27, "HISS": 0.34, "r²SCAN": 0.22}, "phonon_energy_meV": {"HSE06": 15, "DD-r²SCAN": 15, "HISS": 16, "r²SCAN": 14}, "Huang_Rhys_factor": {"HSE06": 20.0, "DD-r²SCAN": 18.0, "HISS": 22.0, "r²SCAN": 16.0}}], "electron_capture": {"reaction": "N_Ge–Si_Ge(0) + e⁻ → N_Ge–Si_Ge(-1)", "centre": "neutral", "energy_released_eV": {"HSE06": 0.49, "DD-r²SCAN": 0.43, "HISS": 0.54, "r²SCAN": 0.31}, "barrier_rests_on_an_extended_curve_in": "HSE06, DD-r²SCAN, HISS and r²SCAN", "barrier_on_the_curves_eV": {"HSE06": 0.05, "DD-r²SCAN": 0.04, "HISS": 0.04, "r²SCAN": 0.02}, "Marcus's_barrier_eV": {"HSE06": 0.03, "DD-r²SCAN": 0.02, "HISS": 0.02, "r²SCAN": 0.01}, "emitted_light_eV": {"HSE06": 0.2, "DD-r²SCAN": 0.16, "HISS": 0.2, "r²SCAN": 0.09}, "its_width_at_0_K_eV": {"HSE06": 0.12, "DD-r²SCAN": 0.11, "HISS": 0.14}, "absorbed_light_that_frees_the_carrier_eV": {"HISS": 0.91}, "doubts_on_the_cross_section": "The coupling was taken at a minimum beyond the stretch over which the curves follow one orbital, so it may be another orbital's.", "direct_multiphonon_cross_section_at_300_K_cm²": {"HSE06": 1.4e-14, "DD-r²SCAN": 1.9e-14, "HISS": 1.6e-14, "r²SCAN": 4.2e-14}, "its_range_among_the_hybrids_in_decades": 0.1, "in_HSE06": {"coupling_eV_per_u½Å": 0.022, "coupling_taken_at": "N_Ge–Si_Ge(-1)", "Sommerfeld_factor_at_300_K": 1.0, "coefficient_at_300_K_cm³_per_s": 3.5e-07, "cross_section_cm²": {"150 K": 6e-15, "450 K": 1.7e-14}, "its_activation_energy_near_300_K_eV": 0.02}}, "hole_capture": {"reaction": "N_Ge–Si_Ge(-1) + h⁺ → N_Ge–Si_Ge(0)", "centre": "attractive", "energy_released_eV": {"HSE06": 0.3, "DD-r²SCAN": 0.28, "HISS": 0.53, "r²SCAN": 0.13}, "barrier_rests_on_an_extended_curve_in": "HSE06, DD-r²SCAN and HISS", "barrier_on_the_curves_eV": {"HSE06": 0.0, "DD-r²SCAN": 0.0, "HISS": 0.02, "r²SCAN": 0.02}, "Marcus's_barrier_eV": {"HSE06": 0.0, "DD-r²SCAN": 0.0, "HISS": 0.02, "r²SCAN": 0.01}, "emitted_light_eV": {"HISS": 0.15}, "absorbed_light_that_frees_the_carrier_eV": {"HSE06": 0.6, "DD-r²SCAN": 0.54, "HISS": 0.86, "r²SCAN": 0.36}, "no_cross_section": "No usable electron–phonon coupling was obtained."}, "agreement_between_methods": {"the_level_lies": {"in the gap's lower half": "HSE06, DD-r²SCAN, HISS and r²SCAN"}, "the_lower_barrier_on_the_curves_is": {"the hole's": "HSE06", "neither, within 0.05 eV or both too high": "DD-r²SCAN, HISS and r²SCAN"}, "the_electron's_capture_is": {"inverted": "HSE06, DD-r²SCAN, HISS and r²SCAN"}, "the_hole's_capture_is": {"not inverted": "HSE06, DD-r²SCAN and r²SCAN", "inverted": "HISS"}, "range_of_λ_among_the_hybrids_as_percent_of_its_mean": 25}, "atoms_in_HSE06": {"orbital_that_takes_the_carrier": "By Löwdin's projections at x = 0.5 and one k-point, which can make like atoms differ, it has 45% on Ge6 (mostly p) and 9% on N1 (mostly p), and 16% on the half of the atoms that is furthest from the defect.", "bonds_and_near_distances_that_change_most_Å_from_0_to_-1": ["Ge8–Ge6 2.439 → 2.465", "Ge7–Ge6 2.439 → 2.464", "Ge2–N1 1.983 → 1.959", "Ge1–N1 1.983 → 1.959", "Ge9–Ge6 2.438 → 2.458", "Ge3–Si1 2.417 → 2.398"], "columns": "atom | place at x = 0, in Å from the defect's middle | move to x = 1, in Å | moments at x = 0 and 1, in μB", "nearest_atoms": ["N1 | -0.44 -0.65 -0.44 | 0.17 -0.17 0.17 | 0.08 0.00", "Si1 | 0.44 0.65 0.44 | 0.04 -0.03 0.03 | 0.01 0.00", "Ge1 | -1.89 -1.63 0.48 | 0.03 -0.02 0.02 | 0.01 0.00", "Ge2 | 0.48 -1.63 -1.89 | 0.02 -0.02 0.03 | 0.01 0.00", "Ge3 | 1.98 -0.39 1.98 | 0.03 0.00 0.03 | 0.00 0.00", "Ge4 | 1.87 2.27 -0.79 | -0.02 -0.01 0.00 | 0.00 0.00", "Ge5 | -0.79 2.27 1.87 | 0.00 -0.01 -0.02 | 0.00 0.00", "Ge6 | -2.25 1.05 -2.25 | 0.17 -0.19 0.17 | 0.44 0.00", "Ge7 | -3.66 2.46 -0.85 | 0.04 -0.04 -0.10 | 0.05 0.00", "Ge8 | -0.85 2.46 -3.66 | -0.10 -0.04 0.04 | 0.05 0.00", "Ge9 | -3.66 -0.35 -3.66 | 0.03 0.10 0.03 | 0.05 0.00"]}, "curves_in_HSE06": {"columns": "x | Q in u½Å | the cell's energy in eV above its own minimum, of N_Ge–Si_Ge(0) | of N_Ge–Si_Ge(-1). Brackets mark a point that the curve leaves out, as one charge's electrons are changing their state there or before it, and a dash one that wasn't obtained.", "points": ["-2.87 | -10.68 | 2.650 | –", "-2.14 | -7.95 | 1.430 | –", "-1.32 | -4.90 | 0.568 | (1.073)", "-0.63 | -2.33 | 0.138 | (0.638)", "0.00 | 0.00 | 0.000 | 0.298", "0.25 | 0.93 | 0.022 | 0.178", "0.50 | 1.86 | 0.088 | 0.083", "0.75 | 2.79 | 0.194 | 0.021", "1.00 | 3.72 | (0.324) | 0.000", "1.64 | 6.11 | (0.528) | 0.155", "2.25 | 8.38 | – | 0.610", "2.88 | 10.72 | – | 1.398", "3.56 | 13.23 | – | 2.579"]}, "repeats": {"HSE06_in_64_sites_at_one_k_point": {"level_above_valence_band_eV": 0.24, "distance_u½Å": 3.44, "relaxation_energies_eV": [0.26, 0.21], "barriers_eV": {"electron": "not found, as the level stops moving", "hole": 0.0}}, "HSE06_in_440_sites_at_one_k_point": {"note": "A relaxation energy is a rough one, from an extended curve.", "level_above_valence_band_eV": 0.3, "distance_u½Å": 3.81, "relaxation_energies_eV": [0.36, 0.33], "barriers_eV": {"electron": 0.03, "hole": 0.0}, "cross_sections_at_300_K_cm²": {"electron": 1.8e-14, "hole": 4.8e-14}}}, "host_crystal": {"primitive_cell_Å": ["0.0000 2.8289 -2.8289", "-2.8285 -2.8288 0.0000", "0.0000 2.8289 2.8289"], "supercell_matrix": [[3, 6, 3], [3, 0, 3], [3, 0, -3]], "nearest_image_Å": 17, "means_over_directions_in_HSE06": {"optical_permittivity": 15.36, "static_permittivity": 15.4}, "masses_of_one_band_and_valley_in_HSE06": {"electron": {"density_of_states": 0.21, "harmonic_mean": 0.12}, "hole": {"density_of_states": 0.39, "harmonic_mean": 0.077}}}, "notes_on_the_results": {"notes_with_values_in_HSE06_unless_they_name_another_method": ["In HSE06 and DD-r²SCAN the curves leave out one or more points at or between the minima, from where the energy or slope breaks from their trend, so barriers beyond that are less sure."]}, "run_times": ["HSE06 relaxation and search for lower electronic states in our DFT code, 3 runs (216 atoms): 50 to 90 s each on one H200.", "HSE06 in our DFT code: both charges' relaxations, the points of both curves, and the searches for lower electronic states, 3 runs (64 to 440 atoms): 74 to 927 s each on one H200.", "HSE06 relaxation of the perfect supercell, and band edges in the primitive cell, in our DFT code, 3 runs (64 to 440 atoms): 15 to 34 s each on one H200.", "HSE06 electron–phonon couplings with the band edges in our DFT code, 2 runs (216 to 440 atoms): 433 to 1,136 s each on one H200.", "DD-r²SCAN in our DFT code: both charges' relaxations, the points of both curves, and the searches for lower electronic states (216 atoms): 623 s on one H200.", "DD-r²SCAN relaxation of the perfect supercell, and band edges in the primitive cell, in our DFT code (216 atoms): 24 s on one H200.", "HISS in our DFT code: both charges' relaxations, the points of both curves, and the searches for lower electronic states (216 atoms): 547 s on one H200.", "HISS relaxation of the perfect supercell, and band edges in the primitive cell, in our DFT code (216 atoms): 38 s on one H200.", "r²SCAN in our DFT code: both charges' relaxations, the points of both curves, and the searches for lower electronic states (216 atoms): 5,356 s on 32 vCPUs (Intel Xeon).", "r²SCAN relaxation of the perfect supercell, and band edges in the primitive cell, in our DFT code (216 atoms): 76 s on 32 vCPUs (AMD EPYC)."]}